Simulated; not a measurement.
{"formula": "BaCoPdSb2", "space_group": "P4/nmm", "property": "magnetocrystalline anisotropy and orbital moments", "method": {"name": "r²SCAN with spin–orbit coupling, in the projected form, by second variation, summed by tetrahedra", "program": "dft", "known_error": "On 20 ferromagnetic metals in our tests, given their measured structures and orders, it had the measured easy direction for 16 and the anisotropy constant within a factor of two for 10, but another order can reverse its sign. r²SCAN has no unique form for spins that can tilt. On 60 random magnets with small cells, in the DFT code but with smearing, older PAW data and coarser k-meshes, the spin–orbit part in its multicollinear form, which we trust less, differed from the projected form's by a median of 21%, and had the other sign for 6. In the projected form, second variation came within 10% of self-consistent runs for 56 of the 58 of those that had both."}, "notes": ["In the calculated order, spins are opposed in half of the Co–Co pairs at 3.32 Å and in half at 4.69 Å. The real crystal's pattern can be another.", "The anisotropy is for 0 K, and includes the dipolar energy. We haven't tested the orbital moments against measurements.", "The remaining notes are on the crystal's structure and ground state.", "r²SCAN puts the magnetic metals Cr, Fe and Co too low in energy beside many of their compounds, so one that has been made can seem unstable, most of all where that element is among its competing phases.", "r²SCAN can give a metal moments that are too large, or that the real one lacks, and can choose the wrong order."], "caution": "The crystal's structure or ground state is in some doubt; see the notes after the results.", "structure": {"origin_choice": 2, "cell": {"a": 4.695, "c": 10.926}, "sites": [["Ba", "2c", 0.25, 0.25, 0.2424], ["Co", "2a", 0.75, 0.25, 0], ["Pd", "2c", 0.25, 0.25, 0.6247], ["Sb", "2b", 0.75, 0.25, 0.5], ["Sb", "2c", 0.25, 0.25, 0.8813]], "relaxed_in": "r²SCAN", "starting_structure": "a calculated one from the Open Quantum Materials Database"}, "values": {"anisotropy_constant_MJ_per_m3": 0.31, "anisotropy_energy_meV_per_magnetic_atom": 0.23, "easy_axis": "[0 1 0.44]", "hard_axis": "[0 1 −0.42]", "direction_is_clear_of_the_k_point_error": true, "orbital_moments_μB": {"spins along [0 1 0.44]": {"Co": 0.108}, "spins along a": {"Co": 0.102}}}, "ground_state": {"method": "r²SCAN", "program": "dft", "energy_above_hull_meV_per_atom": 124, "magnetic_order": "antiferromagnetic"}, "notes_on_the_results": {"notes": ["Spin–orbit coupling is added to the collinear state by second variation. In r²SCAN the spin moments within atomic spheres are Co ±1.83 μB.", "The easiest direction is [0 1 0.44]. Spins along a cost 0.232 meV per magnetic atom more, and along [0 1 −0.42], the hardest, 0.391. The barrier between the first two is K = 0.309 MJ/m³, to within about 0.028 from the k-points and how they are summed. The order has less symmetry than the crystal, and this is for the domain whose spins are reversed by the shortest step along b and kept by that along a.", "In meV per magnetic atom, the energy along a less that along [0 1 0.44] is made of +0.202 from spin–orbit coupling in second variation with smearing, +0.033 from removing the smearing and −0.003 from the dipolar fields between the atoms (without a sample's shape). Half the change in each element's spin–orbit energy is Ba +0.008, Co +0.106, Pd +0.009, Sb +0.077. That splits what two elements cause together equally between them, and would add up to the first part if second order were exact.", "Orbital moments are means over a site's atoms, projected on orthogonalised (Löwdin) atomic orbitals, in second variation, and positive where parallel to the atom's spin.", "The dipolar part is summed over the spin density of the run without spin–orbit coupling. It leaves out each atom's field on itself, taking an atom to be all the points that lie nearest to it.", "In its projected form, r²SCAN sees the spin density only along the direction that is being tested, so a tilt of the spins away from that direction has no exchange field.", "The finest k-mesh has 768 points. The directions' energies are summed on it by tetrahedra, which have no smearing but converge more slowly with the k-mesh. The density, the spin and orbital moments and the elements' shares have a Gaussian smearing of 0.1 eV. The PAW data and the cutoff, of 561 eV, are the defaults of the DFT code.", "The remaining notes are on the crystal's structure and ground state.", "In its magnetic order, a distortion strains the crystal by up to 0.4% and shifts atoms by up to 0.10 Å, which is averaged out in the structure that is given."]}, "run_times": {"this_property": ["r²SCAN single point (20 atoms, 96 k-points, spin-polarised): 3.5 min on 16 vCPUs (Intel Xeon).", "NumPy and SciPy, dipolar sum over the spin density: 30 s on 16 vCPUs (Intel Xeon).", "r²SCAN single point with force-theorem magnetic anisotropy, continued from the converged state (20 atoms, 96 k-points, 768-point k-mesh for the non-self-consistent bands, spin-polarised): 17 min on 16 vCPUs (Intel Xeon).", "Together these used 5.6 vCPU-hours."]}}